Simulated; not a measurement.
{"formula": "C6H18CoHgN4S5Sb2", "space_group": "P-1", "property": "orbital make-up of the electronic states", "method": {"name": "r²SCAN+rVV10, with Löwdin's projections of the states", "program": "our DFT code", "known_error": "In our tests on 61 crystals, our DFT code and VASP agreed within 0.05 eV on a centre and 1 point on a share nine times in ten, but another choice of orbitals often changes a share by 10 to 60% of itself, and typically moves a centre by 0.1 eV, or by 0.3 for an early metal's d and 0.7 for a metal's p."}, "notes": ["Our DFT code projects the states on free atoms' orbitals, made orthogonal by Löwdin's method, and our own script averages over energy, so counts and shares are approximate.", "A shell's centre is the mean energy of the middle 80% of its filled states, over all its element's atoms, and its marks are the means around their 10% and 90% points. Its count includes its share of the bonds, so a formally empty shell has one too.", "Energies are from the valence-band top, and states are counted down to −12 eV, or −17 for Hg 5d and Sb 5s. A shell may have gaps between its marks, so its centre is a mean and needn't be a level. Weight in a distant band can pull a mark far out, and the centre too.", "The shares of the highest filled and the lowest empty state are means over any states that are degenerate with them. Those within 0.3 eV can differ, since a flatter band nearby can outweigh that state.", "The rest of the states lies in shells that aren't named, such as most elements' outer s, or in no orbital, as between the atoms. Most metals' empty p shells aren't projected on, so their neighbours' counts and shares take in part of that weight.", "These states are calculated without spin–orbit coupling, which would split Hg 5d and Sb 5p.", "The remaining notes are on the crystal's structure and ground state.", "Without a U, the gap in r²SCAN+rVV10 of a compound with moments on an open d shell can be several times too narrow.", "r²SCAN+rVV10 can choose the wrong magnetic order, or give one to a crystal that really has none."], "caution": "Some of these results are doubtful; see the notes after them.", "values": {"filled_shells": {"N 2p": {"electrons_per_atom": 3.9, "centre_eV": -6.23, "lower_mark_eV": -9.6, "upper_mark_eV": -2.1}, "H 1s": {"electrons_per_atom": 0.6, "centre_eV": -6.62, "lower_mark_eV": -10.7, "upper_mark_eV": -3.6}, "Hg 5d": {"electrons_per_atom": 9.9, "centre_eV": -6.4, "lower_mark_eV": -6.8, "upper_mark_eV": -5.2}, "Co 3d": {"electrons_per_atom": 7.3, "centre_eV": -1.96, "lower_mark_eV": -4.5, "upper_mark_eV": -0.3}, "Sb 5s": {"electrons_per_atom": 1.8, "centre_eV": -8.36, "lower_mark_eV": -13.6, "upper_mark_eV": -1.5}, "Sb 5p": {"electrons_per_atom": 2.1, "centre_eV": -3.1, "lower_mark_eV": -4.9, "upper_mark_eV": -1.0}, "C 2p": {"electrons_per_atom": 2.9, "centre_eV": -6.33, "lower_mark_eV": -9.5, "upper_mark_eV": -3.9}, "S 3p": {"electrons_per_atom": 4.8, "centre_eV": -2.16, "lower_mark_eV": -5.2, "upper_mark_eV": -0.6}}, "shares_within_0.3_eV_of_the_valence_band_top_percent": {"S 3p": 39, "Co 3d": 36, "N 2p": 10, "Sb 5p": 5, "Sb 5s": 5, "H 1s": 2, "C 2p": 1, "the rest": 3}, "shares_within_0.3_eV_of_the_conduction_band_bottom_percent": {"Co 3d": 57, "Sb 5p": 12, "S 3p": 9, "N 2p": 5, "H 1s": 1, "Sb 5s": 1, "the rest": 14}, "shares_of_the_highest_filled_state_percent": {"S 3p": 52, "Co 3d": 17, "N 2p": 13, "Sb 5s": 7, "Sb 5p": 5, "H 1s": 2, "C 2p": 1, "the rest": 3}, "shares_of_the_lowest_empty_state_percent": {"Co 3d": 71, "N 2p": 5, "S 3p": 5, "Sb 5p": 5, "H 1s": 2, "the rest": 11}}, "structure": {"cell": {"a": 7.325, "b": 10.376, "c": 12.273, "alpha": 69.37, "beta": 78.31, "gamma": 86.62}, "sites": [["N", "2i", 0.0089, 0.2653, 0.2831], ["N", "2i", 0.1492, 0.9547, 0.2576], ["N", "2i", 0.2171, 0.2146, 0.0853], ["N", "2i", 0.4833, 0.2208, 0.2146], ["H", "2i", -0.0064, 0.106, 0.0744], ["H", "2i", 0.0073, 0.9391, 0.282], ["H", "2i", 0.0396, 0.358, -0.0146], ["H", "2i", 0.054, 0.3534, 0.2899], ["H", "2i", 0.0923, 0.7768, 0.6436], ["H", "2i", 0.1605, 0.6102, 0.8356], ["H", "2i", 0.1485, 0.787, 0.8185], ["H", "2i", 0.151, 0.8822, 0.1145], ["H", "2i", 0.1698, 0.4223, 0.0627], ["H", "2i", 0.1916, 0.119, 0.9612], ["H", "2i", 0.2064, 0.8698, 0.3106], ["H", "2i", 0.3601, 0.9578, 0.115], ["H", "2i", 0.3494, 0.6608, 0.9527], ["H", "2i", 0.4151, 0.3259, 0.931], ["H", "2i", 0.4287, 0.8609, 0.7799], ["H", "2i", 0.4402, 0.4133, 0.0948], ["H", "2i", 0.4839, 0.1618, 0.0171], ["H", "2i", 0.4791, 0.7282, 0.7354], ["Hg", "2i", 0.1688, 0.3391, 0.7212], ["Co", "2i", 0.2226, 0.1284, 0.2863], ["Sb", "2i", 0.2934, 0.5747, 0.3722], ["Sb", "2i", 0.4323, 0.1759, 0.5286], ["C", "2i", 0.0674, 0.6983, 0.8259], ["C", "2i", 0.092, 0.3327, 0.0683], ["C", "2i", 0.146, 0.104, 0.0559], ["C", "2i", 0.2082, 0.9662, 0.1321], ["C", "2i", 0.4096, 0.2547, 0.0223], ["C", "2i", 0.4956, 0.6832, 0.9088], ["S", "2i", 0.1529, 0.603, 0.2001], ["S", "2i", 0.1462, 0.3487, 0.4963], ["S", "2i", 0.2591, 0.0142, 0.4811], ["S", "2i", 0.3222, 0.0993, 0.7433], ["S", "2i", 0.4132, 0.5141, 0.6997]], "relaxed_in": "r²SCAN+rVV10", "starting_structure": "a measured one from the Crystallography Open Database"}, "ground_state": {"method": "r²SCAN+rVV10", "program": "our DFT code", "energy_above_hull_meV_per_atom": 88, "magnetic_order": "antiferromagnetic"}, "notes_on_the_results": {"notes": ["What a shell has below the lowest energy that is counted, as in the 2s bands of N, O and F, is left out, so its count can be short. That limit may run through a band here, so the marks and centres of H 1s may depend on it."]}, "run_times": {"this_property": ["Our DFT code, r²SCAN+rVV10 single point with density of states (74 atoms, 36 k-points, 240-point k-mesh for the density of states, spin-polarised): 20 min on 16 vCPUs (AMD EPYC)."]}}